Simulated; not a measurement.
{"formula": "Cu2InAlSe2S2", "space_group": "C2", "property": "refractive index and optical absorption", "method": {"name": "r²SCAN by independent particles, moved to HSE06's gap, without excitons, local fields, phonons or spin–orbit coupling", "program": "dft", "known_error": "In our tests on 54 crystals with direct gaps over 1.2 eV, it missed the refractive index measured below the gap by 3% on average, while Abbe numbers were about a quarter too high, and absorption near the edge was often only half the measured."}, "notes": ["The onsets share the error of HSE06's gap. In our tests on 80 compounds of Cu or Ag, HSE06 missed the measured gap by 0.35 eV on average, and was usually too narrow.", "The remaining notes are on the crystal's structure and ground state.", "r²SCAN puts Cu's and Ag's filled d levels too high, so such a compound's gap is typically 0.6 to 1.1 eV too narrow, and can close."], "caution": "Some of these results are doubtful; see the notes after them.", "structure": {"cell": {"a": 7.822, "b": 11.091, "c": 5.544, "beta": 134.79}, "sites": [["Cu", "2a", 0, 0, 0], ["Cu", "2b", 0, 0.7211, 0.5], ["In", "2a", 0, 0.4868, 0], ["Al", "2b", 0, 0.2294, 0.5], ["Se", "4c", 0.2315, 0.8518, 0.9993], ["S", "4c", 0.2331, 0.1162, 0.4779]], "relaxed_in": "r²SCAN", "starting_structure": "a calculated one from the Open Quantum Materials Database"}, "values": {"refractive_index_at_long_wavelengths": 2.61, "electronic_permittivity": 6.82, "refractive_index_at_589_nm": 2.9, "refractive_index_at_589_nm_by_polarisation": {"along b": 2.86, "at 33° from c": 2.9, "at 12° from a": 2.92}, "birefringence_at_long_wavelengths": 0.026, "birefringence_at_589_nm": 0.061, "abbe_number": null, "onset_of_direct_absorption_at_1_per_μm_eV": 1.77, "onset_above_band_gap_eV": 0.04, "onset_of_direct_absorption_at_10_per_μm_eV": 2.83, "direct_absorption_at_589_nm_per_μm": 4.2, "efficiency_of_an_ideal_solar_cell_0.5_μm_thick_by_direct_absorption_percent": 26.6}, "ground_state": {"method": "r²SCAN", "program": "dft", "energy_above_hull_meV_per_atom": 45, "magnetic_order": "none"}, "notes_on_the_results": {"notes": ["Every transition is moved up by 0.80 eV, which makes the least direct gap 1.74 eV, as in HSE06. That is also its band gap.", "The transition across r²SCAN's least direct gap, at Γ, is allowed: its Kane energy 2|p|²/m is 2.9 eV, as a mean over polarisations. That is summed over the 2 transitions within about 0.03 eV of the lowest. Another strong transition lies only 0.09 eV higher, and isn't counted.", "The polarisations' onsets lie close together: their spread, from where one reaches 1 per μm to where all do, is 0.08 eV.", "Up to 9 eV, the mean ε₂, smoothed, has peaks of 5.0 at 3.1 eV, 8.4 at 6.3 eV and 9.4 at 7.8 eV.", "Light of 589 nm lies above the direct gap, so the index there is the real part of a complex one, which we haven't tested and which can change fast with the wavelength. The mean index rises by 0.0635 from 656 to 486 nm, for an Abbe number of 29.9, which doesn't count, since the crystal absorbs at or near those wavelengths.", "Sunlight (AM1.5G) offers 21.5 mA/cm² above the band gap of 1.74 eV, of which a film 500 nm thick on a mirror, with no reflection at its front, absorbs 20.1. With only the radiative loss of a perfect absorber with that gap, a film's efficiency would be 26.6%."]}, "run_times": {"this_property": ["HSE06 single point with band energies (8 atoms, 112 k-points, bands at 2 k-points): 2.5 min on 16 vCPUs (AMD EPYC).", "r²SCAN single point with independent-particle optics, 2 runs (8 atoms, 200 k-points): 41 s (1 k-point for the optics, 13 empty bands) and 6.5 min (33 empty bands) on 4 vCPUs.", "Together these used 68 vCPU-minutes."]}}